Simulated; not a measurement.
{"formula": "SrAuF6", "space_group": "P-1", "property": "magnetic ground state among collinear orders", "method": {"name": "r²SCAN", "program": "dft", "known_error": "On insulators without a U in our tests, it told rightly whether a magnet has a net moment or is an antiferromagnet in 124 of 135, missed measured ordered moments by 0.4 μB on average, and gave an order to 9 of 22 that really have none. Its competing phases and elements may have used any of our builds. Put on one zero, their energies agreed within 0.13 meV per atom in nine of ten, but about one magnetic run in fifty ended in another state."}, "notes": ["The moments are spins alone, and a site's is that within a sphere whose radius is about 0.4 of its atom's shortest bond.", "A label such as F3 counts that element's sites, in the structure's order.", "The values with spin–orbit coupling rest on a further run, with no atom moved and the spins started along c. All the others leave it out."], "caution": "Some of these results are doubtful; see the notes after them.", "values": {"magnetic_order": "antiferromagnetic", "kind_of_order_is_decided_in_this_method": true, "net_moment_μB_per_formula_unit": 0.0, "site_moments_μB": {"Au": [0.39, -0.39], "F3": [0.2, -0.2]}, "with_spin_orbit": {"sizes_of_spin_moments_μB": {"Au": 0.38, "F": {"from": 0.02, "to": 0.2}}}, "without_it_on_the_same_k_points": {"sizes_of_spin_moments_μB": {"Au": 0.39, "F": {"from": 0.02, "to": 0.2}}}, "list_of_orders": [{"order": "the ground state's order (spins opposed in none of the Au–Au pairs at 4.47 Å, all at 4.91 Å and none at 4.98 Å)", "energy_meV_per_magnetic_atom": -9.5}, {"order": "spins opposed in none of the Au–Au pairs at 4.47 Å, none at 4.91 Å and all at 4.98 Å", "energy_meV_per_magnetic_atom": -9.4}, {"order": "spins opposed in all of the Au–Au pairs at 4.47 Å, none at 4.91 Å and all at 4.98 Å", "energy_meV_per_magnetic_atom": -9.3}, {"order": "spins opposed in all of the Au–Au pairs at 4.47 Å, all at 4.91 Å and none at 4.98 Å", "energy_meV_per_magnetic_atom": -9.2}, {"order": "parallel spins", "energy_meV_per_magnetic_atom": 0}]}, "structure": {"cell": {"a": 4.471, "b": 4.907, "c": 6.111, "alpha": 99.79, "beta": 126.61, "gamma": 83.1}, "sites": [["Sr", "1a", 0, 0, 0], ["Au", "1g", 0, 0.5, 0.5], ["F", "2i", 0.1181, 0.5644, 0.2558], ["F", "2i", 0.2821, 0.1549, 0.5413], ["F", "2i", 0.4177, 0.7561, 0.8645]], "relaxed_in": "r²SCAN", "starting_structure": "a calculated one from the Alexandria database"}, "ground_state": {"method": "r²SCAN", "program": "dft", "energy_above_hull_meV_per_atom": 26}, "notes_on_the_results": {"notes": ["By their coarse meshes of k-points, the list's energies can be several meV off.", "The crystal's relaxation moved far from the starting structure.", "Spins are parallel out to 4.47 Å, and opposed in all of the Au–Au pairs at 4.91 Å and in none at 4.98 Å. The spins form alternating (010) layers, 4.8 Å apart.", "This is the lowest state found from 13 collinear starts. The list's distances and energies, per Au, are from rougher runs with fewer k-points, on the structure relaxed from parallel spins. With the full k-points, and relaxed only where that promised a gain, this state lies 9.5 meV per Au below parallel spins. Relaxing this order promised next to no gain, so its structure is the one to which the parallel start relaxed. The list leaves out further states, from −0.2 up.", "Without a U, the gap in r²SCAN of a compound with moments on an open d shell can be several times too narrow."]}}